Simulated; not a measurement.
{"material": "NiAl(110) on YF₃(010) (β-YF₃ structure)", "family": "metal films on oxides and halides", "design": {"metal": "NiAl(110)", "substrate": "YF3(010)"}, "interface": "NiAl(110) on YF₃(010) (β-YF₃ structure)", "metal_structure": "caesium chloride", "model": "A clean film on a clean face, at 0 K. It is strained to a common cell with at least six of its atoms to a layer, and never to a smaller one or a multiple of that, even where the two lattices match, so it usually meets the face at many different sites. The work of adhesion is the work to part them, or twice the metal's surface energy if that is less. The contact angle follows from it by the Young–Dupré equation.", "method": "r²SCAN+rVV10 with PAW at 450 eV, in the DFT code. The learned potential PET-MAD searched for the face's reconstruction and the film's placing, and DFT relaxed the lowest that it found, with the ceramic's lower half held and the film's outer layers rigid. There is no dipole correction. Each material's crystal and surface energy, and an insulator's band edges, were calculated once beforehand, and aren't among this design's timed runs.", "check_against_measurements": {"summary": "The work of adhesion was compared with published wetting, mostly read at second hand (Harding 1970, Ogino 1973, Li 1992, Gladkikh 2015, and others). Nearly all is of liquid drops, whose works were divided by 0.78, the median ratio of the liquids' measured tensions to the calculated surface energies. On 46 pairs, changes were 0.73 J/m² off, against 0.84 for predicting none, but changes of substrate alone were no better than predicting none, and Fe, Co and Ni on silica came out about 1 J/m² too low. So the least change is supported only for a change of metal. A single contact angle, fitted to all pairs, does better, at 0.60. Pairs that reacted in the laboratory were left out, though some are allowed here, such as Ti on MgO. The angle was not scored, and the height and the barrier are unchecked. Three pairs that were found later, on Y₂O₃ and BaTiO₃, were missed by 0.4 to 0.6 J/m², and leave those figures nearly as they are. Only 16 of the listed crystals were compared, so the rest are unchecked, as are films of Sb, Bi and compounds.", "properties": {"work of adhesion": {"bar": "missed, with an error in a change of 0.73 J/m² where at most 0.45 was allowed, and 73% of signs right where 80% were needed", "least_change_taken_as_resolved": "0.8 J/m²"}}, "failed": {"a work of adhesion's change between two substrates": "an error in a change of 0.68 J/m², against a bar of 0.45 and 0.60 for predicting no change"}}, "known_limit": "The work to part is the strained film's, while the metal's surface energy is the unstrained one. The contact angle, the cap on the work of adhesion and any interface energy therefore mix the two, and may be biased where the strain changes the film's area by over 5%, as it does in this cell. The size of that bias wasn't calculated.", "warnings": ["The film is perfectly ordered, and none of its elements is let gather at a face. Its contact angle is only formal."], "work_of_adhesion_J_per_m2": 0.36, "work_to_part_J_per_m2": 0.36, "work_to_part_before_sides_relax_J_per_m2": 0.54, "work_to_part_by_PET_MAD_J_per_m2": 0.19, "given_back_as_sides_relax_J_per_m2": {"film": 0.09, "ceramic": 0.1}, "contact_angle_degrees": 145, "metal_surface_energy_J_per_m2": 2.0, "ceramic_surface_energy_mean_of_both_faces_J_per_m2": 0.81, "first_layer_above_highest_ceramic_atom_angstrom": 2.54, "first_layer_to_nearest_ceramic_atom": {"Al–F": {"least_angstrom": 1.97, "mean_angstrom": 2.99, "film_atoms": 8, "film_atoms_near_the_least": 2, "near_means_within_angstrom": 0.35}, "Al–Y": {"least_angstrom": 3.8, "mean_angstrom": 4.13, "film_atoms": 8, "film_atoms_near_the_least": 4, "near_means_within_angstrom": 0.35}, "Ni–F": {"least_angstrom": 3.2, "mean_angstrom": 3.35, "film_atoms": 8, "film_atoms_near_the_least": 7, "near_means_within_angstrom": 0.35}, "Ni–Y": {"least_angstrom": 4.25, "mean_angstrom": 4.4, "film_atoms": 8, "film_atoms_near_the_least": 8, "near_means_within_angstrom": 0.35}}, "in_the_top_angstrom_of_a_cell_of_the_bare_face": "2 F", "area_angstrom2": 83.0, "film_principal_strains": [-0.0355, -0.0684], "angle_as_laid_between_film_shortest_in_plane_bond_and_face_shortest_repeat_degrees": 20.1, "k_mesh": [3, 3, 1], "electron_barrier_with_HSE06_edges_eV": 3.37, "ceramic_HSE06_gap_on_its_mesh_eV": 10.32, "barrier_range_over_the_middle_atoms_eV": 0.2, "barrier_definition": "The bulk's HSE06 conduction edge, lined up on the electrostatic potential at the slab's middle atoms, less the slab's r²SCAN+rVV10 Fermi level. The range is the span of those atoms' line-ups. That span is between single sites of a thin, relaxed slab, and isn't the mean's error. In 173 test designs the innermost atoms alone moved the mean by at most about 0.25 eV.", "bulk_HSE06_and_r2SCAN_edges_seconds_on_16_CPUs": 31, "crystals": ["YF₃ is indexed in Pnma, with a = 6.364 Å, b = 6.838 Å, c = 4.347 Å, as DFT relaxed it. It started from the Crystallography Open Database's entry 4124705, which PET-MAD relaxed first.", "NiAl is indexed in Pm-3m, with a = 2.857 Å, as DFT relaxed it. It started from the Crystallography Open Database's entry 9008802, which PET-MAD relaxed first."], "structure_relaxed_by_PET_MAD": {"cell_angstrom": [[4.347, 6.364, 0.0], [-8.694, 6.364, 0.0], [0.0, 0.0, 32.872]], "elements": ["F", "F", "F", "F", "F", "F", "Y", "Y", "Y", "Y", "Y", "Y", "F", "F", "F", "F", "F", "F", "F", "F", "F", "F", "F", "F", "F", "F", "F", "F", "F", "F", "Y", "Y", "Y", "Y", "Y", "Y", "F", "F", "F", "F", "F", "F", "F", "F", "F", "F", "F", "F", "F", "F", "F", "F", "F", "F", "Y", "Y", "Y", "Y", "Y", "Y", "F", "F", "F", "F", "F", "F", "F", "F", "F", "F", "F", "F", "F", "F", "F", "F", "F", "F", "Y", "Y", "Y", "Y", "Y", "Y", "F", "F", "F", "F", "F", "F", "F", "F", "F", "F", "F", "F", "Al", "Al", "Al", "Al", "Al", "Al", "Al", "Al", "Ni", "Ni", "Ni", "Ni", "Ni", "Ni", "Ni", "Ni", "Al", "Al", "Al", "Al", "Al", "Al", "Al", "Al", "Ni", "Ni", "Ni", "Ni", "Ni", "Ni", "Ni", "Ni", "Al", "Al", "Al", "Al", "Al", "Al", "Al", "Al", "Ni", "Ni", "Ni", "Ni", "Ni", "Ni", "Ni", "Ni", "Al", "Al", "Al", "Al", "Al", "Al", "Al", "Al", "Ni", "Ni", "Ni", "Ni", "Ni", "Ni", "Ni", "Ni"], "positions_angstrom": [[-0.607, 7.376, 5.5], [-4.954, 7.376, 5.5], [-0.607, 1.011, 5.5], [-1.57, 10.558, 5.5], [2.777, 4.194, 5.5], [-1.57, 4.194, 5.5], [-4.697, 5.563, 6.757], [-4.697, 11.927, 6.757], [-0.35, 5.563, 6.757], [-1.827, 8.745, 6.757], [-6.174, 8.745, 6.757], [-1.827, 2.38, 6.757], [-3.895, 9.683, 6.714], [0.452, 3.318, 6.714], [-3.895, 3.318, 6.714], [-2.629, 6.5, 6.714], [-6.976, 6.5, 6.714], [1.718, 6.5, 6.714], [-1.617, 10.6, 8.074], [2.73, 4.236, 8.074], [-1.617, 4.236, 8.074], [-0.559, 7.418, 8.074], [-4.906, 7.418, 8.074], [-0.559, 1.054, 8.074], [-2.703, 8.503, 8.891], [-7.05, 8.503, 8.891], [-2.703, 2.139, 8.891], [-3.82, 11.685, 8.892], [0.527, 5.321, 8.892], [-3.82, 5.321, 8.892], [-4.066, 7.196, 10.19], [0.281, 0.831, 10.19], [0.281, 7.196, 10.19], [-2.457, 10.378, 10.19], [1.89, 4.013, 10.19], [-2.456, 4.013, 10.19], [-0.378, 9.407, 10.198], [-4.725, 9.407, 10.198], [-0.378, 3.042, 10.198], [-6.144, 6.225, 10.198], [2.55, 6.225, 10.198], [-1.797, 6.225, 10.198], [-3.833, 11.672, 11.468], [0.514, 5.308, 11.468], [-3.833, 5.308, 11.468], [-2.687, 8.49, 11.468], [-7.034, 8.49, 11.468], [-2.687, 2.126, 11.468], [-0.501, 7.414, 12.385], [-4.846, 7.41, 12.398], [-0.491, 1.041, 12.387], [-1.668, 10.604, 12.392], [2.672, 4.217, 12.402], [-1.66, 4.226, 12.38], [-4.591, 5.51, 13.63], [-4.602, 11.862, 13.617], [-0.261, 5.513, 13.61], [-1.902, 8.704, 13.616], [-6.259, 8.676, 13.635], [-1.903, 2.318, 13.601], [-3.969, 9.664, 13.652], [0.378, 3.288, 13.686], [-3.966, 3.307, 13.643], [-2.539, 6.484, 13.677], [-6.882, 6.48, 13.665], [1.816, 6.47, 13.649], [-1.6, 10.588, 14.974], [2.72, 4.171, 14.992], [-1.66, 4.214, 14.944], [-0.532, 7.406, 14.959], [-4.856, 7.384, 14.986], [-0.519, 1.011, 14.966], [-2.725, 8.552, 15.794], [-7.043, 8.415, 15.901], [-2.714, 2.106, 15.748], [-3.747, 11.668, 15.801], [0.545, 5.294, 15.757], [-3.811, 5.299, 15.897], [-3.965, 7.223, 17.089], [0.238, 0.762, 17.091], [0.316, 7.17, 17.064], [-2.406, 10.399, 17.114], [1.83, 3.99, 17.077], [-2.432, 3.949, 17.046], [-0.346, 9.464, 17.214], [-4.863, 9.326, 17.269], [-0.382, 3.035, 17.115], [-5.983, 6.222, 17.329], [2.584, 6.171, 17.109], [-1.754, 6.247, 17.12], [-3.8, 11.67, 18.316], [0.536, 5.331, 18.29], [-3.536, 5.338, 18.569], [-2.663, 8.569, 18.321], [-7.272, 8.51, 18.57], [-2.64, 2.089, 18.258], [-1.01, 8.541, 21.02], [1.125, 11.724, 20.448], [-3.187, 10.128, 21.11], [-1.012, 13.314, 21.125], [-5.355, 11.722, 21.01], [-3.148, 14.903, 20.459], [-7.528, 13.314, 21.098], [-5.355, 16.498, 21.077], [1.15, 9.391, 21.266], [-1.077, 6.151, 21.252], [-0.979, 10.928, 21.28], [-3.178, 7.692, 21.282], [-3.192, 12.568, 21.29], [-5.398, 9.332, 21.304], [-5.279, 14.112, 21.251], [-7.504, 10.869, 21.272], [0.083, 10.13, 23.267], [-2.096, 6.94, 23.267], [-2.095, 11.723, 23.266], [-4.268, 8.534, 23.27], [-4.268, 13.319, 23.271], [-6.447, 10.133, 23.28], [-6.438, 14.905, 23.24], [-8.618, 11.722, 23.241], [0.078, 7.744, 23.286], [2.252, 10.925, 23.296], [-2.091, 9.328, 23.282], [0.081, 12.508, 23.295], [-4.273, 10.93, 23.281], [-2.099, 14.115, 23.295], [-6.44, 12.519, 23.282], [-4.266, 15.7, 23.287], [-1.005, 8.541, 25.352], [1.168, 11.723, 25.352], [-3.179, 10.132, 25.352], [-1.005, 13.314, 25.352], [-5.352, 11.723, 25.352], [-3.179, 14.905, 25.352], [-7.526, 13.314, 25.352], [-5.352, 16.496, 25.352], [1.168, 9.336, 25.352], [-1.005, 6.154, 25.352], [-1.005, 10.928, 25.352], [-3.179, 7.745, 25.352], [-3.179, 12.519, 25.352], [-5.352, 9.336, 25.352], [-5.352, 14.11, 25.352], [-7.526, 10.928, 25.352], [0.082, 10.132, 27.372], [-2.092, 6.95, 27.372], [-2.092, 11.723, 27.372], [-4.265, 8.541, 27.372], [-4.265, 13.314, 27.372], [-6.439, 10.132, 27.372], [-6.439, 14.905, 27.372], [-8.612, 11.723, 27.372], [0.081, 7.745, 27.372], [2.255, 10.928, 27.372], [-2.092, 9.336, 27.372], [0.081, 12.519, 27.372], [-4.265, 10.928, 27.372], [-2.092, 14.11, 27.372], [-6.439, 12.519, 27.372], [-4.265, 15.701, 27.372]]}, "structure_relaxed_by_DFT": {"cell_angstrom": [[4.347, 6.364, 0.0], [-8.694, 6.364, 0.0], [0.0, 0.0, 32.872]], "elements": ["F", "F", "F", "F", "F", "F", "Y", "Y", "Y", "Y", "Y", "Y", "F", "F", "F", "F", "F", "F", "F", "F", "F", "F", "F", "F", "F", "F", "F", "F", "F", "F", "Y", "Y", "Y", "Y", "Y", "Y", "F", "F", "F", "F", "F", "F", "F", "F", "F", "F", "F", "F", "F", "F", "F", "F", "F", "F", "Y", "Y", "Y", "Y", "Y", "Y", "F", "F", "F", "F", "F", "F", "F", "F", "F", "F", "F", "F", "F", "F", "F", "F", "F", "F", "Y", "Y", "Y", "Y", "Y", "Y", "F", "F", "F", "F", "F", "F", "F", "F", "F", "F", "F", "F", "Al", "Al", "Al", "Al", "Al", "Al", "Al", "Al", "Ni", "Ni", "Ni", "Ni", "Ni", "Ni", "Ni", "Ni", "Al", "Al", "Al", "Al", "Al", "Al", "Al", "Al", "Ni", "Ni", "Ni", "Ni", "Ni", "Ni", "Ni", "Ni", "Al", "Al", "Al", "Al", "Al", "Al", "Al", "Al", "Ni", "Ni", "Ni", "Ni", "Ni", "Ni", "Ni", "Ni", "Al", "Al", "Al", "Al", "Al", "Al", "Al", "Al", "Ni", "Ni", "Ni", "Ni", "Ni", "Ni", "Ni", "Ni"], "positions_angstrom": [[-0.607, 7.376, 5.5], [-4.954, 7.376, 5.5], [-0.607, 1.011, 5.5], [-1.57, 10.558, 5.5], [2.777, 4.194, 5.5], [-1.57, 4.194, 5.5], [-4.697, 5.563, 6.757], [-4.697, 11.927, 6.757], [-0.35, 5.563, 6.757], [-1.827, 8.745, 6.757], [-6.174, 8.745, 6.757], [-1.827, 2.38, 6.757], [-3.895, 9.683, 6.714], [0.452, 3.318, 6.714], [-3.895, 3.318, 6.714], [-2.629, 6.5, 6.714], [-6.976, 6.5, 6.714], [1.718, 6.5, 6.714], [-1.617, 10.6, 8.074], [2.73, 4.236, 8.074], [-1.617, 4.236, 8.074], [-0.559, 7.418, 8.074], [-4.906, 7.418, 8.074], [-0.559, 1.054, 8.074], [-2.703, 8.503, 8.891], [-7.05, 8.503, 8.891], [-2.703, 2.139, 8.891], [-3.82, 11.685, 8.892], [0.527, 5.321, 8.892], [-3.82, 5.321, 8.892], [-4.066, 7.196, 10.19], [0.281, 0.831, 10.19], [0.281, 7.196, 10.19], [-2.457, 10.378, 10.19], [1.89, 4.013, 10.19], [-2.456, 4.013, 10.19], [-0.378, 9.407, 10.198], [-4.725, 9.407, 10.198], [-0.378, 3.042, 10.198], [-6.144, 6.225, 10.198], [2.55, 6.225, 10.198], [-1.797, 6.225, 10.198], [-3.833, 11.672, 11.468], [0.514, 5.308, 11.468], [-3.833, 5.308, 11.468], [-2.687, 8.49, 11.468], [-7.034, 8.49, 11.468], [-2.687, 2.126, 11.468], [-0.51, 7.422, 12.339], [-4.852, 7.419, 12.356], [-0.501, 1.051, 12.343], [-1.661, 10.613, 12.344], [2.673, 4.225, 12.362], [-1.653, 4.238, 12.336], [-4.604, 5.532, 13.628], [-4.624, 11.884, 13.614], [-0.275, 5.535, 13.607], [-1.892, 8.726, 13.605], [-6.245, 8.694, 13.639], [-1.885, 2.345, 13.598], [-3.966, 9.685, 13.599], [0.38, 3.306, 13.64], [-3.96, 3.329, 13.594], [-2.548, 6.504, 13.626], [-6.894, 6.502, 13.61], [1.809, 6.493, 13.6], [-1.604, 10.6, 14.916], [2.73, 4.182, 14.954], [-1.663, 4.239, 14.899], [-0.534, 7.425, 14.905], [-4.868, 7.392, 14.942], [-0.525, 1.032, 14.918], [-2.744, 8.556, 15.718], [-7.055, 8.431, 15.841], [-2.724, 2.123, 15.683], [-3.736, 11.689, 15.719], [0.565, 5.305, 15.691], [-3.814, 5.305, 15.839], [-3.96, 7.216, 17.081], [0.241, 0.767, 17.07], [0.316, 7.172, 17.028], [-2.412, 10.401, 17.062], [1.832, 3.982, 17.073], [-2.439, 3.956, 17.033], [-0.34, 9.469, 17.116], [-4.86, 9.31, 17.178], [-0.394, 3.041, 17.02], [-6.0, 6.232, 17.234], [2.588, 6.162, 17.034], [-1.755, 6.248, 17.015], [-3.829, 11.643, 18.204], [0.504, 5.324, 18.196], [-3.523, 5.356, 18.523], [-2.622, 8.56, 18.214], [-7.302, 8.51, 18.522], [-2.624, 2.073, 18.167], [-1.019, 8.534, 20.972], [1.118, 11.718, 20.476], [-3.196, 10.124, 21.056], [-1.023, 13.308, 21.046], [-5.366, 11.723, 20.966], [-3.169, 14.9, 20.481], [-7.538, 13.311, 21.056], [-5.366, 16.495, 21.014], [1.139, 9.381, 21.235], [-1.081, 6.148, 21.221], [-0.995, 10.923, 21.253], [-3.189, 7.694, 21.245], [-3.204, 12.557, 21.256], [-5.405, 9.332, 21.25], [-5.301, 14.107, 21.228], [-7.516, 10.87, 21.238], [0.071, 10.126, 23.223], [-2.102, 6.942, 23.221], [-2.103, 11.723, 23.221], [-4.28, 8.532, 23.216], [-4.279, 13.316, 23.229], [-6.451, 10.131, 23.231], [-6.446, 14.906, 23.197], [-8.628, 11.719, 23.195], [0.07, 7.744, 23.232], [2.239, 10.928, 23.234], [-2.104, 9.325, 23.221], [0.076, 12.502, 23.226], [-4.28, 10.929, 23.215], [-2.112, 14.116, 23.223], [-6.448, 12.515, 23.224], [-4.27, 15.696, 23.225], [-1.014, 8.54, 25.303], [1.16, 11.722, 25.303], [-3.187, 10.131, 25.303], [-1.014, 13.314, 25.303], [-5.361, 11.722, 25.303], [-3.187, 14.905, 25.303], [-7.534, 13.314, 25.303], [-5.361, 16.496, 25.303], [1.16, 9.336, 25.303], [-1.014, 6.154, 25.303], [-1.014, 10.927, 25.303], [-3.187, 7.745, 25.303], [-3.187, 12.518, 25.303], [-5.361, 9.336, 25.303], [-5.361, 14.109, 25.303], [-7.534, 10.927, 25.303], [0.073, 10.131, 27.324], [-2.101, 6.949, 27.324], [-2.101, 11.722, 27.324], [-4.274, 8.54, 27.324], [-4.274, 13.314, 27.324], [-6.447, 10.131, 27.324], [-6.447, 14.905, 27.324], [-8.621, 11.722, 27.324], [0.073, 7.745, 27.324], [2.246, 10.927, 27.324], [-2.101, 9.336, 27.324], [0.073, 12.518, 27.324], [-4.274, 10.927, 27.324], [-2.101, 14.109, 27.324], [-6.448, 12.518, 27.324], [-4.274, 15.7, 27.324]]}, "notes_on_the_results": {"warnings": ["The ceramic's top, from which the height is taken, is at its highest F, and 0.22 Å above the bare face's. Of the atoms in its outer 1 Å, 2 of 6 F have risen by 0.22 to 0.23 Å and 1 of 6 F has sunk by 0.13 Å. The rest have kept their heights within 0.1 Å."]}, "run_times": ["search of a film's placings with PET-MAD (160 atoms): 102 s on 16 vCPUs (Intel Xeon).", "r²SCAN+rVV10 relaxation of a slab, 5 runs (64 to 160 atoms): 53 to 764 s each on 16 vCPUs (AMD EPYC, Intel Xeon).", "r²SCAN+rVV10 levels of a slab (160 atoms): 88 s on 16 vCPUs (AMD EPYC)."]}